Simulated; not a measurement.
{"series": "Hf(CH3)2(Cp)* → Hf(CH3)(Cp)* + CH3* (Cp is cyclopentadienyl, C5H5), on the clean faces of conductors", "what_changes": "the face", "about": "These values are gathered from the members' own records, and the series may have further members that aren't given here. A pair of members is compared in the methods that have both. The methods disagree on it if two put it in opposite orders, each by more than any stated margin, and it's otherwise too close to tell if one is within that margin. Signs are counted likewise. A percentage is null where the mean size is within the margin. Agreement between methods doesn't show that they're right.", "quantities": [{"quantity": "the reaction's energy, in eV", "methods_and_checks": ["Plane-wave PAW DFT. rev-vdW-DF2 made the structures and vibrations, from starts that learned potentials proposed, and r²SCAN+rVV10, optB88-vdW and RPBE are single points on those structures. optB88-vdW is close kin to rev-vdW-DF2, so their agreement shows little, and RPBE has no dispersion, so it binds large fragments too weakly. A star marks what is adsorbed. Each fragment is alone in its cell on a clean face, where a film that grows is crowded and rough. Energies are electronic, with no zero-point energy unless they say so. Against 9 binding energies of H, O and small molecules on Ru, Rh and Ir, derived from measurements, the mean absolute error was 0.33 eV (29% of the mean size) in rev-vdW-DF2, 0.49 (43%) in r²SCAN+rVV10, 0.33 (29%) in optB88-vdW and 0.29 (25%) in RPBE. In rev-vdW-DF2, all of them were too strong. RPBE's error is mostly that of NH₃ and two alkanes, which it binds too weakly or not at all. In rev-vdW-DF2, 7 differences between them of over 0.2 eV (0.61 on average) were 25% off, and 100% had the right sign. So rev-vdW-DF2 missed our pass mark (0.2 eV and 25%, with differences under 50% off and 85% right in sign). Trends between faces are barely tested. No measured case had a halogen, a precursor or a large ligand, or was on Mo or a compound. In all 26 whole reactions that were checked against tabulated enthalpies (of metal halides, carbonyls and RuO₄), all four methods put the way from the gaseous precursor to the film too far uphill, by a mean 1.6 to 1.9 eV a molecule (47% to 57% of the mean size). Their spread doesn't show this error, and how it's shared among the steps is unknown."], "members": [{"member": "HfN(100)", "rev-vdW-DF2": 0.25, "r²SCAN+rVV10": 0.11, "optB88-vdW": 0.16, "RPBE": -0.03}, {"member": "HfSi(210)", "rev-vdW-DF2": 0.35, "r²SCAN+rVV10": 0.39, "optB88-vdW": 0.43, "RPBE": 0.38}], "agreement": {"margin": 0.05, "all methods but RPBE": {"on_each_member's_sign": {"agree": 2, "disagree": 0}, "on_each_pair's_order": {"agree": 1, "disagree": 0}}, "all methods": {"on_each_member's_sign": {"agree": 1, "disagree": 0, "too_close_to_tell": 1}, "on_each_pair's_order": {"agree": 1, "disagree": 0}}, "r²SCAN+rVV10 against rev-vdW-DF2": {"on_each_member's_sign": {"agree": 2, "disagree": 0}, "on_each_pair's_order": {"agree": 1, "disagree": 0}, "mean_difference": -0.05, "mean_absolute_difference_as_percent_of_the_mean_size": 30.0, "mean_absolute_difference_in_changes_between_members_as_percent_of_their_mean_size": 180.0}, "optB88-vdW against rev-vdW-DF2": {"on_each_member's_sign": {"agree": 2, "disagree": 0}, "on_each_pair's_order": {"agree": 1, "disagree": 0}, "mean_difference": -0.005, "mean_absolute_difference_as_percent_of_the_mean_size": 28.3, "mean_absolute_difference_in_changes_between_members_as_percent_of_their_mean_size": 170.0}, "RPBE against rev-vdW-DF2": {"on_each_member's_sign": {"agree": 1, "disagree": 0, "too_close_to_tell": 1}, "on_each_pair's_order": {"agree": 1, "disagree": 0}, "mean_difference": -0.125, "mean_absolute_difference_as_percent_of_the_mean_size": 51.7, "mean_absolute_difference_in_changes_between_members_as_percent_of_their_mean_size": 310.0}}}, {"quantity": "the barrier, as the rise from the reactants to the highest of them, the top and the products, in eV", "methods_and_checks": ["Plane-wave PAW DFT. rev-vdW-DF2 made the structures and vibrations, from starts that learned potentials proposed, and r²SCAN+rVV10, optB88-vdW and RPBE are single points on those structures. optB88-vdW is close kin to rev-vdW-DF2, so their agreement shows little, and RPBE has no dispersion, so it binds large fragments too weakly. A star marks what is adsorbed. Each fragment is alone in its cell on a clean face, where a film that grows is crowded and rough. Energies are electronic, with no zero-point energy unless they say so. Against 15 barriers of small molecules on Ru, Rh, Ir and NiAl, derived from measurements (three are those of functionals that match molecular beams, one of them RPBE), the mean absolute error was 0.41 eV (46% of the mean size) in rev-vdW-DF2, 0.50 (55%) in r²SCAN+rVV10, 0.35 (39%) in optB88-vdW and 0.16 (18%) in RPBE. On average rev-vdW-DF2 put the 7 from the gas 0.56 eV (77%) too low, the 5 splittings on the surface 0.29 eV (31%) too low and the 3 recombinations 0.28 eV (22%) too high. In rev-vdW-DF2, 29 differences between them of over 0.2 eV (0.87 on average) were 58% off, and 86% had the right sign. So rev-vdW-DF2 missed our pass mark (0.2 eV and 25%, with differences under 50% off and 85% right in sign). RPBE met it. Trends between faces are barely tested. No measured case had a halogen, a precursor or a large ligand, or was on Mo or a silicide. In all 26 whole reactions that were checked against tabulated enthalpies (of metal halides, carbonyls and RuO₄), all four methods put the way from the gaseous precursor to the film too far uphill, by a mean 1.6 to 1.9 eV a molecule (47% to 57% of the mean size). Their spread doesn't show this error, and how it's shared among the steps is unknown."], "members": [{"member": "HfN(100)", "note": "On a rigid slab the saddle has no imaginary mode, so its lowest one is left out of the rates.", "rev-vdW-DF2": 0.74, "r²SCAN+rVV10": 0.67, "optB88-vdW": 0.66, "RPBE": 0.72}, {"member": "HfSi(210)", "rev-vdW-DF2": 0.78, "r²SCAN+rVV10": 0.89, "optB88-vdW": 0.81, "RPBE": 0.86}], "agreement": {"margin": 0.05, "all methods but RPBE": {"on_each_member's_sign": {"agree": 2, "disagree": 0}, "on_each_pair's_order": {"agree": 0, "disagree": 0, "too_close_to_tell": 1}}, "all methods": {"on_each_member's_sign": {"agree": 2, "disagree": 0}, "on_each_pair's_order": {"agree": 0, "disagree": 0, "too_close_to_tell": 1}}, "r²SCAN+rVV10 against rev-vdW-DF2": {"on_each_member's_sign": {"agree": 2, "disagree": 0}, "on_each_pair's_order": {"agree": 0, "disagree": 0, "too_close_to_tell": 1}, "mean_difference": 0.02, "mean_absolute_difference_as_percent_of_the_mean_size": 11.8, "mean_absolute_difference_in_changes_between_members_as_percent_of_their_mean_size": null}, "optB88-vdW against rev-vdW-DF2": {"on_each_member's_sign": {"agree": 2, "disagree": 0}, "on_each_pair's_order": {"agree": 0, "disagree": 0, "too_close_to_tell": 1}, "mean_difference": -0.025, "mean_absolute_difference_as_percent_of_the_mean_size": 7.2, "mean_absolute_difference_in_changes_between_members_as_percent_of_their_mean_size": null}, "RPBE against rev-vdW-DF2": {"on_each_member's_sign": {"agree": 2, "disagree": 0}, "on_each_pair's_order": {"agree": 0, "disagree": 0, "too_close_to_tell": 1}, "mean_difference": 0.03, "mean_absolute_difference_as_percent_of_the_mean_size": 6.6, "mean_absolute_difference_in_changes_between_members_as_percent_of_their_mean_size": null}}}]}